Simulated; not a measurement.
{"formula": "Ca2IrSi", "space_group": "Amm2", "property": "optical response and colour of a metal", "method": {"name": "r²SCAN", "program": "dft", "known_error": "In our tests on 21 metals, its reflectance near 633 nm missed the measured one by 4 percentage points in the median, but by 19 to 28 in copper, TiN and AuAl₂, and in an earlier test by 38 in VN."}, "notes": ["The spectrum is that of independent particles, without local fields or spin–orbit coupling. The free electrons' damping isn't calculated, but taken as 0.1 eV. The transitions between bands are smeared by 0.1 eV, and their lifetimes, which would smooth peaks and dips, are left out.", "A reflectance is a flat surface's at normal incidence, and the colour is that of its mirror reflection in daylight. They and ε are means over polarisations. The film is free-standing and has that mean ε, and the sunlight is AM1.5G. The sphere is far smaller than the wavelength, and a value for a range is a mean over photon energy.", "The lowest plasmon is taken as the first energy at which ε₁ rises through zero with an ε₂ under 2, or under 5 if that zero is sharp. The strongest peak of energy loss can lie far higher."], "caution": "The crystal's structure or ground state is in some doubt; see the notes after the results.", "values": {"unscreened_plasma_energy_of_free_electrons_eV": 3.78, "least_unscreened_plasma_energy_over_polarisations_eV": 1.74, "polarisation_of_plasmon_and_onset": "along a", "lowest_plasmon_eV": 7.66, "interband_onset_eV": null, "reflectance_percent": {"450 nm": 50, "550 nm": 51, "633 nm": 57, "650 nm": 56}, "permittivity_at_633_nm": {"ε1": -5.7, "ε2": 19}, "interband_ε2": {"0.5 eV": 40, "0.75 eV": 17, "1 eV": 17, "1.25 eV": 15, "1.5 eV": 12, "2 eV": 17, "3 eV": 6.9, "5 eV": 4.6}, "plasmonic_quality_−ε1/ε2_at_633_nm": 0.3, "colour_CIELAB": {"L*": 78, "a*": 3, "b*": 3, "C*": 4}, "sunlight_absorbed_by_an_opaque_piece_percent": 48, "daylight_through_a_10_nm_film_percent": 34, "width_of_hyperbolic_range_eV": 0.47, "absorption_of_a_small_sphere_in_water_um2_per_um3": {"400 to 700 nm": 18, "700 to 1350 nm": 5.5}, "mean_interband_ε2_from_800_to_2500_nm": 18}, "structure": {"cell": {"a": 4.137, "b": 4.558, "c": 10.235}, "sites": [["Ca", "2a", 0, 0, 0], ["Ca", "2b", 0.5, 0, 0.29], ["Ir", "2a", 0, 0, 0.6955], ["Si", "2b", 0.5, 0, 0.5972]], "relaxed_in": "r²SCAN", "starting_structure": "a calculated one from the Alexandria database"}, "ground_state": {"method": "r²SCAN", "program": "dft", "energy_above_hull_meV_per_atom": 79, "magnetic_order": "none"}, "notes_on_the_results": {"notes": ["The free electrons' plasma energy is 3.78 eV (5.9 along a, 2.3 along b and 1.7 along c). The plasmon is given for light polarised along a, where the crystal conducts best. That polarisation's ε₁ first rises through zero at 6.59 eV, but with an ε₂ of 2.5 that is too damped to count as a plasmon. With such a loss a zero counts only if its width is under a fifth of its energy, and this one's width is 2.92 eV. The lowest zero that is sharp, or has little loss, is the plasmon at 7.66 eV. By axis, the lowest plasmons are: 7.66 eV (a zero at 6.59 eV is too damped) along a, 6.27 eV (a zero at 0.71 eV is too damped) along b and none under 8 eV (a zero at 0.34 eV is too damped) along c.", "Up to 8 eV, the mean ε₂ of the transitions between bands has local peaks of 22 at 1.8 eV and 5.8 at 4.2 eV. For light polarised along a, the ε₂ of the transitions between bands is already over 1 at 0.3 eV, the lowest energy that is looked at, so no onset is given. A clear window, in which it stays under 1 just above the plasmon, is looked for only where the plasmon lies under 5 eV.", "At 633 nm, by axis, ε is −23 + 26i along a, 5.7 + 13i along b and −0.21 + 19i along c. Depending on the polarisation, it reflects 76% along a, 41% along b and 53% along c, a contrast of 35 points.", "Between 0.5 and 5 eV, a small sphere of it in water absorbs with its most prominent peak at 3.56 eV, where its cross-section for each volume is 72 μm² per μm³ and ε is −3.8 + 3.0i for the polarisation that absorbs most. The sphere's plasmon needs ε₁ near −3.5 and a small ε₂.", "From 0.53 eV to 1.00 eV the crystal is hyperbolic: ε₁ is negative for one polarisation and positive for another, and in both larger in size than ε₂. The loss matters least at 0.80 eV, where ε is −58 + 32i along a, 2.4 + 13i along b and 16 + 10i along c. Its lower end is set by the positive ε₁, and just beyond it ε is 10 + 10i along c. Its upper end is set by the negative ε₁, and just beyond it ε is −25 + 26i along a.", "The remaining notes are on the crystal's structure and ground state.", "Another structure of this formula, one from Alexandria in space group R3m, lies 35 meV per atom below the crystal."]}, "run_times": {"this_property": ["r²SCAN single point with independent-particle optics (4 atoms, 720 k-points, 360-point k-mesh for the optics, 65 bands, k·p interpolation between the k-points): 92 s on 4 vCPUs (Intel Xeon)."]}}